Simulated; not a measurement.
{"film": "amorphous In–Ga–Zn oxide (In:Ga:Zn = 3:1:2)", "defect": "one H in an oxygen vacancy", "series": "Single H atoms in oxygen vacancies in amorphous In–Ga–Zn oxide (In:Ga:Zn = 3:1:2), from site to site", "method": "Plane-wave PAW DFT in our DFT code, at the one k-point (¼, ¼, ¼) and at the film's own fixed lattice. r²SCAN found the structures, with the middle of a smooth cutoff at 330 eV in the searches and then at 540 eV. HSE06, DD-PBE0 and HISS are single points at those structures, at 510 eV. DD-PBE0 has 1/ε∞ = 0.26 of exact exchange, by the film's calculated ε∞, and HISS is a double range-separated hybrid. An even number of electrons was relaxed without spin, and then tested for a lower magnetic state in r²SCAN, but in the hybrids only at saddles with a narrow gap. \"HSE06, relaxed\" is no single point, but has each structure converged again in HSE06. At each charge DFT relaxed starting structures about the site, and for a full shell that stayed there a learned potential proposed more. The lowest form at the site was taken, which needn't be the lowest in the cell. Where hops were searched, it then settled, step by step, into any lower minimum that it reaches with its electrons kept, either over less than 0.2 eV or, if that minimum is no hop away, by a way no higher than its lowest hop. Values are for the settled form unless they say otherwise. Only forms with the H on metal were searched, and a hydroxyl beside trapped electrons may lie lower. Further electrons count as the defect's if a metal within 4.2 Å of the H has a good share of them, so their trap may be a new bond beside it. Some starts at −1 moved metals or an O by 1 to 3 Å to make room for one, and how fast such a form arises is unknown. The learned potential followed up only the first round of those starts, and only where that gave a new or lower form. A formation energy has the Fermi level at the conduction edge, counts O from ½O₂ and H from ½H₂ at rest, and has Kumagai and Oba's correction for a charge's images. A level (q/q′) is the Fermi level at which those charges tie. Levels are counted from the same method's conduction edge in the perfect cell, with its atoms at rest, so a negative one is in the gap and a positive one in the band. That edge is at Γ, from a 2×2×2 mesh. Electrons that spread over more than a quarter of the atoms are the band's, and give no value. Atoms' shares and charges, lengths and harmonic wavenumbers are r²SCAN's. A free energy adds the ideal gas and three modes for each atom that comes or goes, and no other change in the film's vibrations or edges. To see whether the glass itself had relaxed, each full shell's form was undone, with any missing O put back in the best of up to 25 holes. A form one hop away wasn't, and may include such a gain. It's the end of one of the lowest few hops, and others may end lower. In, Ga and Zn count as bonded to O within 2.65, 2.35 and 2.5 Å, and to H within 2.45, 2.2 and 2.25. A bond to O is broken or made if it passes that by 0.15 Å on both sides. Coordinates are in Å from the O, the vacant site, the H or the middle of two H.", "film's_making": "The film is modelled by 7 cubic, periodic and stoichiometric cells of 168 atoms, with no surface and no hydrogen of their own. A learned potential cooled each from a melt, at 10 K/ps from 1,900 to 700 K, at no pressure. 1 more of this film's cells was dropped for beginning to crystallise. r²SCAN relaxed the cells to zero pressure, though a cube keeps a shear stress of about 1 GPa, and aged them: it put a vacancy (neutral, and +2) or a proton at each O, or a hydride beside each metal atom, relaxed, undid that and relaxed again, and kept any form that was over 0.04 eV lower with no O–O or metal–metal bond. A wider search can still find lower ones. A sputtered or ALD film isn't made so, and its structure may differ.", "known_errors": "At 34 sites r²SCAN's search was repeated with twice the effort and another seed. Of their 60 forms, 49 kept their energy within 0.05 eV. Seven came out lower, by up to 0.4 eV (about 30% of r²SCAN's gap), and four higher, by up to 0.75. Forms in five compositions were relaxed again in cells eight times as large, in r²SCAN at the lower cutoff and with no new search. Some bare vacancies then gave their electrons to the band, and fell by 0.4 to 1.5 eV (30% of r²SCAN's gap or more), so the small cell can hold forms that a film wouldn't. They were all three neutral ones whose filled level lay within 0.3 eV of the conduction edge, three of 13 from there to 0.7, and seven of nine at +1 within 0.6, but none of 13 deeper forms. With electrons kept at the defect, 39 levels moved by 0.05 eV (root mean square; 4% of that gap), and 81 formation energies by 0.06, but 20 others, in which more than five atoms move over 0.5 Å, by 0.18 (15%). At the same structures, 16 r²SCAN levels differed in VASP by 0.04 eV, and 40 formation energies by 0.07 (root mean squares; 3 and 5% of the gap). From each method's conduction edge, 29 levels lay on average 0.57 eV higher in r²SCAN than in the RPA with G₀W₀'s edge, and 0.40 higher in HSE06 (19 and 14% of G₀W₀'s gap). DD-PBE0's and HISS's differed from the RPA's by 2 and 5% of it (root mean squares), though their gaps are 17% wider. Those tests were made before starts that rearrange the film were added at −1. With about twice the starts, that form's energy then stayed within 0.05 eV at 11 of 16 sites, fell at two, by up to 0.7 eV (about half of r²SCAN's gap), and rose at three, by up to 0.5. In cells eight times as large, 20 forms with two electrons trapped beside one H were relaxed again too. Five of the nine whose filled level lay over r²SCAN's conduction edge or within 0.3 eV of it gave them to the band, but none of 11 deeper ones. With their electrons kept, their levels moved by 0.05 eV (root mean square; 3% of r²SCAN's gap). ", "lab_check": "We found no measured thermodynamic level or formation energy of this defect in an amorphous film, so those and their trends with composition are unchecked. In crystalline ZnO, r²SCAN makes H on an O site a shallow donor, as is observed. Five of hydrogen's harmonic wavenumbers in crystalline ZnO and In₂O₃ were 5.3% from measured ones in r²SCAN (root mean square, with the stretches' anharmonicity taken out), which just misses our bar of 5%. This defect's two were 8% low and 5% high. HSE06's gap of amorphous InGaZnO₄ is 21% under measured ones, and DD-PBE0's and HISS's are 8 to 9% over.", "cell": {"atoms": "In36 Ga12 Zn24 O96", "side_Å": 13.04, "film's_density_g/cm³": 6.19}, "site": "cell 3, site 135 (In2Ga), an O that was chosen at random, apart from its cell's others", "that_O_in_the_perfect_film": {"its_metals_(and_how_many_O_each_has)": "Ga at 1.80 Å (4 O), In at 2.07 Å (5 O), In at 2.24 Å (6 O)", "Bader_charge_e": -1.29, "electron's_potential_energy_over_the_mean_at_O_eV": 0.03, "atoms_within_3.5_Å_xyz": "O 0.00 0.00 0.00; Ga 0.58 -1.68 0.26; In 0.74 1.67 0.96; In -1.47 0.94 -1.40; O -0.33 2.57 -0.71; O 2.42 -1.60 0.15; O -2.78 0.89 0.42; O -0.19 -2.86 -0.97; O 0.42 -2.21 2.03; O -1.89 -0.93 -2.24; O 1.92 0.33 2.45; Ga -2.03 -2.46 -1.21; Zn 0.50 -0.80 3.36"}, "cell's_gap_eV": {"r²SCAN": 1.14, "HSE06": 2.22, "DD-PBE0": 3.0, "HISS": 3.11, "HSE06, relaxed": 2.29}, "calculated_static_permittivity_in_the_correction": 13.9, "charges": [{"charge": "+1", "starting_structures": "28", "hydrogen_is": "H on metal", "hydrogen": [{"nearest_O_Å": 2.556, "its_metals": "Ga at 1.60 Å (3 O), In at 2.18 Å (4 O)", "Bader_charge_e": -0.44}], "from_the_chosen_site_Å": 0.31, "film's_change": {"furthest_move": "O by 0.55 Å", "move_over_0.5_Å": "1 O", "bonds_broken": "1 In–O and 1 Zn–O"}, "atoms_within_3.5_Å_xyz": "H 0.00 0.00 0.00; Ga 0.55 -1.50 0.04; In 0.79 1.88 0.78; O -0.05 2.32 -1.07; O -2.53 0.77 0.08; In -1.57 1.13 -1.83; O 2.38 -1.37 -0.15; O 0.46 -2.04 1.79; O 1.87 0.55 2.15; O -0.20 -2.68 -1.18; O -1.81 -0.80 -2.52; Zn 0.47 -0.64 3.12; O -1.04 0.70 3.16; Ga -2.05 -2.30 -1.46; Zn -2.67 0.77 2.04", "H's_wavenumbers_cm⁻¹": [1770, 719, 592], "formation_energy_eV": {"r²SCAN": 2.9, "HSE06": 2.88, "DD-PBE0": 3.23, "HISS": 3.4, "HSE06, relaxed": 2.91}, "of_which_the_images'_correction_in_r²SCAN_eV": 0.09, "a_lower_form_one_hop_away": {"hop": "from H on metal to a hydroxyl", "barrier_in_r²SCAN_eV": 0.56, "formation_energy_eV": {"r²SCAN": 2.19, "HSE06": 2.03, "DD-PBE0": 2.38, "HISS": 2.65, "HSE06, relaxed": 2.07}}, "to_add_for_a_free_energy_eV": {"for its O, against 0.2 bar of O₂": {"100 °C": -0.38}, "for its H, against 0.05 bar of H₂": {"100 °C": 0.3}, "note": "Those two gases can't be in equilibrium together. In H₂, water sets a far lower potential for O, which wasn't calculated."}}, {"charge": "0", "starting_structures": "8, of which 5 gave electrons to the conduction band", "hydrogen_is": "H on metal", "hydrogen": [{"nearest_O_Å": 2.564, "its_metals": "In at 1.93 Å (5 O), In at 2.05 Å (4 O)", "Bader_charge_e": -0.43}], "trapped_electrons": {"of_the_highest_filled_level": "Ga with 3 O has 31% (and gains 0.53 e), In with 4 O has 6% (and gains 0.20 e)", "closest_of_those_metals": "Ga–In at 3.29 Å, against 3.43 in the perfect film"}, "from_the_chosen_site_Å": 2.19, "film's_change": {"furthest_move": "O by 0.51 Å", "move_over_0.5_Å": "1 O"}, "trapped_electrons'_Kohn–Sham_level_eV": {"r²SCAN": -0.38, "HSE06": -0.93, "DD-PBE0": -1.67, "HISS": -1.54, "HSE06, relaxed": -0.92}, "formation_energy_eV": {"r²SCAN": 4.59, "HSE06": 4.46, "DD-PBE0": 4.49, "HISS": 4.79, "HSE06, relaxed": 4.46}}, {"charge": "−1", "starting_structures": "66, of which 44 gave electrons to the conduction band, 2 trapped their charge elsewhere in the film and 3 went to another place or bonding", "hydrogen_is": "H on metal", "hydrogen": [{"nearest_O_Å": 2.574, "its_metals": "Ga at 1.55 Å (3 O), In at 2.35 Å (5 O)", "Bader_charge_e": -0.43}], "trapped_electrons": {"of_the_highest_filled_level": "In with 3 O has 29% (and gains 0.81 e)"}, "from_the_chosen_site_Å": 0.54, "film's_change": {"furthest_move": "O by 0.88 Å", "move_over_0.5_Å": "1 O", "bonds_broken": "1 In–O and 1 Zn–O"}, "atoms_within_3.5_Å_xyz": "H 0.00 0.00 0.00; Ga 0.81 -1.27 0.34; In -1.18 1.39 -1.49; O -2.26 1.16 0.40; O 0.15 -2.54 -0.91; In 1.17 2.19 1.11; O -1.49 -0.54 -2.21; O 0.19 2.73 -0.74; O 0.67 -1.82 2.09; O 2.65 -1.12 0.21; Ga -1.65 -2.07 -1.18; Zn -2.25 1.00 2.35; O -2.86 -1.99 0.15", "H's_wavenumbers_cm⁻¹": [1971, 642, 496], "trapped_electrons'_Kohn–Sham_level_eV": {"r²SCAN": 0.45, "HSE06": 0.19, "DD-PBE0": -0.44, "HISS": -0.01, "HSE06, relaxed": -0.07}, "formation_energy_eV": {"r²SCAN": 4.44, "HSE06": 4.15, "DD-PBE0": 3.87, "HISS": 4.23, "HSE06, relaxed": 4.07}, "of_which_the_images'_correction_in_r²SCAN_eV": 0.11, "to_add_for_a_free_energy_eV": {"for its O, against 0.2 bar of O₂": {"100 °C": -0.38}, "for its H, against 0.05 bar of H₂": {"100 °C": 0.3}, "note": "Those two gases can't be in equilibrium together. In H₂, water sets a far lower potential for O, which wasn't calculated."}}], "level_(+1/−1)_from_the_conduction_edge_eV": {"r²SCAN": 0.77, "HSE06": 0.63, "DD-PBE0": 0.32, "HISS": 0.42, "HSE06, relaxed": 0.58}, "that_level_with_the_lower_forms_one_hop_away_eV": {"r²SCAN": 1.13, "HSE06": 1.06, "DD-PBE0": 0.75, "HISS": 0.79, "HSE06, relaxed": 1.0}, "stable_charge_at_the_conduction_edge,_before_any_hop": {"r²SCAN": "+1", "HSE06": "+1", "DD-PBE0": "+1", "HISS": "+1", "HSE06, relaxed": "+1"}, "those_methods_agree_on_it": true, "formation_energy_of_this_site's_vacancy_with_no_H,_before_any_settling_elsewhere,_by_charge_eV": {"+2": {"r²SCAN": 2.76, "HSE06": 2.81, "DD-PBE0": 3.51, "HISS": 3.62, "HSE06, relaxed": 2.89}, "0": {"r²SCAN": 3.38, "HSE06": 3.16, "DD-PBE0": 3.19, "HISS": 3.55, "HSE06, relaxed": 3.16}}, "energy_of_filling_it_from_H₂,_for_each_H,_with_electrons_at_the_conduction_edge_eV": {"from charge 0 to +1": {"r²SCAN": -0.49, "HSE06": -0.27, "DD-PBE0": 0.05, "HISS": -0.15, "HSE06, relaxed": -0.24}, "from charge +2 to +1": {"r²SCAN": 0.14, "HSE06": 0.07, "DD-PBE0": -0.27, "HISS": -0.22, "HSE06, relaxed": 0.02}}, "notes": ["At charge 0, in r²SCAN, the highest filled level lies over the conduction edge or within 0.6 eV of it, so in a larger cell the band may take its electrons.", "At charge −1, in r²SCAN, HSE06, HISS and relaxed HSE06, the highest filled level lies over the conduction edge or within 0.3 eV of it, so in a larger cell the band may take its electrons.", "At charge −1, a start whose charge was trapped further off, and so doesn't count as this defect's, lay 0.1 eV lower in the search."], "note_on_the_runs": "A run of rough relaxations has up to four, with the time of all and the steps of the longest.", "run_times": ["rough r²SCAN relaxations of a search, in our DFT code, 13 runs (168 atoms): 52 to 367 s each on 8 vCPUs (AMD EPYC).", "relaxations with a learned potential, and not DFT, 2 runs (168 atoms): 3 to 6 s each on one shared H100.", "rough r²SCAN relaxations of a search, in our DFT code, 24 runs (168 atoms): 112 to 1,601 s each on 4 vCPUs (AMD EPYC, Intel Xeon).", "r²SCAN relaxation and single point, in our DFT code, 4 runs (168 atoms): 272 to 1,407 s each on 8 vCPUs (AMD EPYC, Intel Xeon).", "single points in HSE06, DD-PBE0, HISS, with the search for lower states, in our DFT code, 2 runs (168 atoms): 41 to 52 s each on one H200.", "HSE06 relaxation and single point, in our DFT code, 2 runs (168 atoms): 26 to 31 s each on one H200.", "r²SCAN force constants by finite differences, in our DFT code, 3 runs (168 atoms): 254 to 477 s each on 8 vCPUs (AMD EPYC, Intel Xeon).", "single points in HSE06, DD-PBE0, HISS, with the search for lower states, in our DFT code, 2 runs (168 atoms): 47 to 111 s each on one H100.", "HSE06 relaxation and single point, in our DFT code, 2 runs (168 atoms): 24 to 41 s each on one H100.", "the molecule O₂ in each method, in our DFT code (2 atoms): 46 s on one H200.", "the molecule H₂ in each method, in our DFT code (2 atoms): 46 s on one H200.", "single points in r²SCAN, HSE06, DD-PBE0, HISS, with the search for lower states, in our DFT code (168 atoms): 130 s on one H200.", "single points in HSE06, with the search for lower states, in our DFT code (168 atoms): 42 s on one H200."]}